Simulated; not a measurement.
{"formula": "Sr2Cu3In", "space_group": "Fmmm", "property": "relaxed structure and formation energy", "method": {"name": "r²SCAN", "program": "dft", "known_error": "On alloys and other crystals with few anions or none in our tests, it missed measured formation enthalpies by 0.05 eV per atom and volumes by 1.5% on average. Its competing phases and elements may have used any of our builds. Put on one zero, their energies agreed within 0.13 meV per atom in nine of ten, but about one magnetic run in fifty ended in another state."}, "notes": ["The hull is built from a list of measured and predicted phases of these elements, in the same method. Most of those were relaxed by a learned potential and then loosely by DFT, which in a few left the potential's cell as it was.", "In our tests the cohesive energies of 22 transition metals missed by 0.4 eV per atom on average, and a compound carries its elements' errors in proportion.", "The states at the Fermi level are averaged over about 0.1 eV.", "A label such as Sr1 counts that element's sites, in the structure's order.", "The formation energy is relative to fcc Sr (ferromagnetic in r²SCAN, unlike the real metal; the moments lower that metal by about 8 meV per Sr atom), fcc Cu and tetragonal In.", "Our list of phases has no other structure of this formula, so none was compared."], "structure": {"cell": {"a": 9.031, "b": 8.728, "c": 15.195}, "sites": [["Sr", "8f", 0.25, 0.25, 0.25], ["Sr", "8g", 0.2392, 0, 0], ["Cu", "8i", 0, 0, 0.1609], ["Cu", "16m", 0, 0.2606, 0.4204], ["In", "8i", 0, 0, 0.3359]], "relaxed_in": "r²SCAN", "before_relaxation": {"source": "a guess, made by putting other elements into a known structure and scaling its cell", "space_group": "Fmmm", "cell": {"a": 8.199, "b": 9.189, "c": 15.714}, "sites": [["Sr", "8f", 0.25, 0.25, 0.25], ["Sr", "8g", 0.2399, 0, 0], ["Cu", "8i", 0, 0, 0.1675], ["Cu", "16m", 0, 0.2464, 0.4158], ["In", "8i", 0, 0, 0.3338]]}}, "values": {"formation_energy_eV_per_atom": -0.115, "energy_above_hull_meV_per_atom": 114, "cohesive_energy_eV_per_atom": 3.06, "band_gap_eV": 0.0, "states_at_fermi_level_per_eV_per_atom": 0.58, "unenhanced_sommerfeld_coefficient_mJ_per_K2_per_mol_of_atoms": 1.36, "density_g_per_cm3": 5.33, "volume_Å3_per_atom": 24.95, "magnetic_order": "none", "dimensions_of_bonding": 3, "is_polar": false, "nearest_neighbours_Å": {"Cu–Cu": 2.42, "Cu–In": 2.61, "Sr–Cu": 3.24, "Sr–In": 3.4}, "neighbours": {"Sr1": "4 In at 3.40 Å and 8 Cu (4 at 3.42 and 4 at 3.44 Å)", "Sr2": "10 Cu (4 at 3.24, 2 at 3.26 and 4 at 3.49 Å) and 2 In at 3.43 Å", "Cu1": "2 Cu at 2.43 Å, 1 In at 2.66 Å and 6 Sr (2 at 3.26 and 4 at 3.42 Å)", "Cu2": "2 Cu at 2.42 and 2.43 Å, 1 In at 2.61 Å and 6 Sr (2 at 3.24, 2 at 3.44 and 2 at 3.49 Å)", "In": "3 Cu (2 at 2.61 and 1 at 2.66 Å) and 6 Sr (4 at 3.40 and 2 at 3.43 Å)"}, "lowest_mixture_of_other_formulas": [{"formula": "SrCu3", "space_group": "R-3m", "share_of_atoms": 0.667, "formation_energy_eV_per_atom": -0.062, "structure_is_from": "OQMD"}, {"formula": "SrIn", "space_group": "Fdd2", "share_of_atoms": 0.333, "formation_energy_eV_per_atom": -0.564, "structure_is_from": "the Materials Project"}], "energy_above_that_mixture_meV_per_atom": 114}, "notes_on_the_results": {"notes": ["DFT reaches this structure both by itself and after a learned potential has taken the relaxation's first steps. No distortion of lower symmetry was looked for, except any that an order of spins or orbitals brings, so the crystal may be unstable against one.", "No lower state came from starting with parallel spins."]}, "run_times": {"relaxation_and_ground_state": ["The learned potential PET-MAD, first guess at the structure, which DFT may not use (12 atoms): 13 s on 4 vCPUs (AMD EPYC).", "r²SCAN single point, 6 runs (12 atoms): from 12 s (32 k-points, spin-polarised) to 39 s (128 k-points, spin-polarised, light settings) on 4 vCPUs (AMD EPYC), summing to 2.5 min.", "r²SCAN relaxation, 2 runs (12 atoms): 10 s (63 k-points, 6 steps) and 12 s (147 k-points, 5 steps) on 16 vCPUs (AMD EPYC).", "r²SCAN relaxation (12 atoms, 54 k-points, 2 steps): 19 s on 4 vCPUs (AMD EPYC).", "r²SCAN single point with band energies (12 atoms, 147 k-points, bands at 137 k-points): 13 s on 16 vCPUs (AMD EPYC).", "Together these used 22 vCPU-minutes."]}}